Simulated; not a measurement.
{"formula": "SrRhBi2", "space_group": "P4/nmm", "property": "optical response and colour of a metal", "method": {"name": "r²SCAN+rVV10", "program": "dft", "known_error": "In our tests on 21 metals, its reflectance near 633 nm missed the measured one by 4 percentage points in the median, but by 19 to 28 in copper, TiN and AuAl₂, and in an earlier test by 38 in VN."}, "notes": ["The spectrum is that of independent particles, without local fields or spin–orbit coupling. The free electrons' damping isn't calculated, but taken as 0.1 eV. The transitions between bands are smeared by 0.1 eV, and their lifetimes, which would smooth peaks and dips, are left out.", "A reflectance is a flat surface's at normal incidence, and the colour is that of its mirror reflection in daylight. They and ε are means over polarisations. The film is free-standing and has that mean ε, and the sunlight is AM1.5G. The sphere is far smaller than the wavelength, and a value for a range is a mean over photon energy. The dip is the lowest clear local minimum from 390 to 750 nm, and its place is only rough.", "These are the figures of the magnetic order that is given, and can change much with that order. The plasma energy and colour can be far off if the moments are false.", "The lowest plasmon is taken as the first energy at which ε₁ rises through zero with an ε₂ under 2, or under 5 if that zero is sharp. The strongest peak of energy loss can lie far higher. Over 8 eV ε₁ often grazes zero, so the plasmon can be many eV wide, and another zero could have counted. Its energy hasn't been tested against measurement.", "The remaining notes are on the crystal's structure and ground state.", "The magnetic orders were compared without spin–orbit coupling, which is strong on Rh, and can change which is lowest."], "caution": "The crystal's structure or ground state is in some doubt; see the notes after the results.", "structure": {"origin_choice": 2, "cell": {"a": 4.582, "c": 10.523}, "sites": [["Sr", "2c", 0.25, 0.25, 0.2465], ["Rh", "2a", 0.75, 0.25, 0], ["Bi", "2b", 0.75, 0.25, 0.5], ["Bi", "2c", 0.25, 0.25, 0.8627]], "relaxed_in": "r²SCAN+rVV10", "starting_structure": "a calculated one from the Alexandria database"}, "values": {"unscreened_plasma_energy_of_free_electrons_eV": 5.53, "least_unscreened_plasma_energy_over_polarisations_eV": 1.16, "polarisation_of_plasmon_and_onset": "across c", "lowest_plasmon_eV": 11.42, "interband_onset_eV": null, "reflectance_percent": {"450 nm": 43, "550 nm": 57, "633 nm": 62, "650 nm": 61}, "permittivity_at_633_nm": {"ε1": -6.8, "ε2": 14}, "dip_in_reflectance": {"wavelength_nm": 720, "reflectance_percent": 57}, "interband_ε2": {"0.5 eV": 24, "0.75 eV": 18, "1 eV": 32, "1.25 eV": 13, "1.5 eV": 11, "2 eV": 13, "3 eV": 5.8, "5 eV": 6.8}, "plasmonic_quality_−ε1/ε2_at_633_nm": 0.5, "colour_CIELAB": {"L*": 80, "a*": 1, "b*": 14, "C*": 14}, "sunlight_absorbed_by_an_opaque_piece_percent": 38, "daylight_through_a_10_nm_film_percent": 40, "width_of_hyperbolic_range_eV": 0.61, "absorption_of_a_small_sphere_in_water_um2_per_um3": {"400 to 700 nm": 26, "700 to 1350 nm": 5.6}, "mean_interband_ε2_from_800_to_2500_nm": 19}, "ground_state": {"method": "r²SCAN+rVV10", "program": "dft", "energy_above_hull_meV_per_atom": 33, "magnetic_order": "ferromagnetic", "kind_of_order_is_decided_in_this_method": false}, "notes_on_the_results": {"notes": ["The free electrons' plasma energy is 5.53 eV (6.7 across c and 1.2 along c). The plasmon is given for light polarised across c, where the crystal conducts best. That polarisation's ε₁ first rises through zero at 4.23 eV, but with an ε₂ of 3.9 that is too damped to count as a plasmon. With such a loss a zero counts only if its width is under a fifth of its energy, and this one's width is 1.87 eV. The lowest zero that is sharp, or has little loss, is the plasmon at 11.42 eV. By axis, the lowest plasmons are: none under 8 eV (a zero at 4.23 eV is too damped) across c and 6.44 eV (a zero at 0.21 eV is too damped) along c.", "Up to 8 eV, the mean ε₂ of the transitions between bands has local peaks of 31 at 1.0 eV, 15 at 1.8 eV, 7.7 at 4.8 eV and 6.3 at 7.0 eV. For light polarised across c, the ε₂ of the transitions between bands is already over 1 at 0.3 eV, the lowest energy that is looked at, so no onset is given. A clear window, in which it stays under 1 just above the plasmon, is looked for only where the plasmon lies under 5 eV.", "At 633 nm, by axis, ε is −11 + 12i across c and 1.1 + 17i along c. Depending on the polarisation, it reflects 68% across c and 50% along c, a contrast of 18 points.", "Between 0.5 and 5 eV, a small sphere of it in water absorbs with its most prominent peak at 3.88 eV, where its cross-section for each volume is 63 μm² per μm³ and ε is −1.8 + 4.2i for the polarisation that absorbs most. The sphere's plasmon needs ε₁ near −3.5 and a small ε₂.", "From 0.3 eV, the lowest energy that is looked at, to 0.91 eV the crystal is hyperbolic: ε₁ is negative for one polarisation and positive for another, and in both larger in size than ε₂. The loss matters least at 0.60 eV, where ε is −118 + 45i across c and 27 + 7.6i along c. Its upper end is set by the positive ε₁, and just beyond it ε is 37 + 39i along c.", "The remaining notes are on the crystal's structure and ground state.", "The magnetic order is undecided, since the lowest states are too close to rank with confidence. DFT often gives a metal weak moments that the real one lacks, so this one's may not be real."]}, "run_times": {"this_property": ["r²SCAN+rVV10 single point with independent-particle optics (8 atoms, 512 k-points, 141 bands, k·p interpolation between the k-points, spin-polarised): 1.7 min on 16 vCPUs (AMD EPYC)."]}}